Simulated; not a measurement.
{"formula": "CrRuRhGe", "space_group": "F-43m", "property": "magnetocrystalline anisotropy and orbital moments", "method": {"name": "r²SCAN with spin–orbit coupling, in the projected form, by second variation, summed by tetrahedra", "program": "dft", "known_error": "On 20 ferromagnetic metals in our tests, given their measured structures and orders, it had the measured easy direction for 16 and the anisotropy constant within a factor of two for 10, but another order can reverse its sign. r²SCAN has no unique form for spins that can tilt. On 60 random magnets with small cells, in the DFT code but with smearing, older PAW data and coarser k-meshes, the spin–orbit part in its multicollinear form, which we trust less, differed from the projected form's by a median of 21%, and had the other sign for 6. In the projected form, second variation came within 10% of self-consistent runs for 56 of the 58 of those that had both."}, "notes": ["The anisotropy is for 0 K, and includes the dipolar energy. We haven't tested the orbital moments against measurements.", "The remaining notes are on the crystal's structure and ground state.", "r²SCAN puts the magnetic metals Cr, Fe and Co too low in energy beside many of their compounds, so one that has been made can seem unstable, most of all where that element is among its competing phases.", "r²SCAN can give a metal moments that are too large, or that the real one lacks, and can choose the wrong order."], "caution": "The crystal's structure or ground state is in some doubt; see the notes after the results.", "structure": {"cell": {"a": 6.006}, "sites": [["Cr", "4a", 0, 0, 0], ["Ru", "4c", 0.25, 0.25, 0.25], ["Rh", "4d", 0.75, 0.75, 0.75], ["Ge", "4b", 0.5, 0.5, 0.5]], "relaxed_in": "r²SCAN", "starting_structure": "a calculated one from the Alexandria database"}, "values": {"anisotropy_constant_MJ_per_m3": 0.18, "anisotropy_energy_meV_per_magnetic_atom": 0.061, "easy_axis": "[1 −1 1]", "direction_is_clear_of_the_k_point_error": true, "orbital_moments_μB": {"spins along [1 −1 1]": {"Cr": 0.011, "Ru": 0.007}, "spins along [110]": {"Cr": 0.012, "Ru": 0.006}}}, "ground_state": {"method": "r²SCAN", "program": "dft", "energy_above_hull_meV_per_atom": 72, "magnetic_order": "antiferromagnetic"}, "notes_on_the_results": {"notes": ["In the calculated order, spins are opposed in 1/4 of the Cr–Cr pairs at 4.25 Å and in half at 6.01 Å. The real crystal's pattern can be another.", "Spin–orbit coupling is added to the collinear state by second variation. In r²SCAN the spin moments within atomic spheres are Cr ±2.95 and ±2.72; Ru ±0.13 and ±0.07; Rh ±0.39 and ±0.09 μB. The magnetic atoms are taken to be those of Cr.", "The easy axis is [1 −1 1]. Spins at right angles to it, along [110], cost 0.061 meV per magnetic atom more, so K = 0.181 MJ/m³, to within about 0.083 from the k-points and how they are summed. The order has less symmetry than the crystal, and this is for the domain whose spins are reversed by the shortest step along [1 −1 2] and kept by that along [121].", "In meV per magnetic atom, the energy along [110] less that along [1 −1 1] is made of +0.183 from spin–orbit coupling in second variation with smearing, −0.056 from removing the smearing and −0.066 from the dipolar fields between the atoms (without a sample's shape). Half the change in each element's spin–orbit energy is Cr −0.001, Ru +0.180, Rh +0.009, Ge +0.000. That splits what two elements cause together equally between them, and would add up to the first part if second order were exact.", "Orbital moments are means over a site's atoms, projected on orthogonalised (Löwdin) atomic orbitals, in second variation, and positive where parallel to the atom's spin.", "The dipolar part is summed over the spin density of the run without spin–orbit coupling. It leaves out each atom's field on itself, taking an atom to be all the points that lie nearest to it.", "In its projected form, r²SCAN sees the spin density only along the direction that is being tested, so a tilt of the spins away from that direction has no exchange field.", "The finest k-mesh has 5,292 points. The directions' energies are summed on it by tetrahedra, which have no smearing but converge more slowly with the k-mesh. The density, the spin and orbital moments and the elements' shares have a Gaussian smearing of 0.1 eV. The PAW data and the cutoff, of 528 eV, are the defaults of the DFT code.", "The remaining notes are on the crystal's structure and ground state.", "In its magnetic order, a distortion shifts atoms by up to 0.06 Å, which is averaged out in the structure that is given."]}, "run_times": {"this_property": ["r²SCAN single point (16 atoms, 196 k-points, spin-polarised): 34 s on 8 vCPUs (Intel Xeon).", "NumPy and SciPy, dipolar sum over the spin density: 6 s on 8 vCPUs (Intel Xeon).", "r²SCAN single point with force-theorem magnetic anisotropy, continued from the converged state, 3 runs (16 atoms, 196 k-points, spin-polarised): from 2.2 min to 26 min (5,292-point k-mesh for the non-self-consistent bands) on 8 vCPUs (Intel Xeon), summing to 38 min.", "Together these used 5.2 vCPU-hours."]}}